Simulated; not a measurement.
{"material": "Nb3Ir", "space_group": "Pm-3n (223)", "method": "Plane-wave PAW DFT in our DFT code, on a perfect, fully ordered crystal, which may really be disordered, or stable only at another pressure or temperature. The main method, r²SCAN, relaxed it at 0 K within its space group, and searched its primitive cell for a lower electronic or magnetic state. Its Fermi surface is in r²SCAN, PBEsol, LAK (the meta-GGA of Lebeda, Aschebrock and Kümmel), HSE06 and r²SCAN with spin–orbit coupling, all from that structure and any moments, with no further search. Spin–orbit coupling is left out unless it's named. The interpolated bands were cut into sheets at a row of energies, for a thermal mean at 295 K, and Chambers's formula was summed over the electrons' semiclassical orbits on them, without magnetic breakdown. Except in any section on phonons, the scattering isn't calculated. Every state is assumed to have either the same mean free path λ or the same relaxation time, whose size then cancels from the weak-field Hall coefficient. In r²SCAN, PBEsol and r²SCAN with spin–orbit coupling the sheets are the program's coarser ones, since the run with the usual ones failed. The Hall tensors for assumed scattering in r²SCAN, PBEsol and r²SCAN with spin–orbit coupling, at 295 K, and any bands' parts of them, come instead from further runs, in which our own code summed the weak-field limit of Chambers's formula over the sheets' triangles, with no orbits. Those sheets were cut at the usual accuracy.", "definitions": "The Hall tensor R is that of E = (R B) × J, and is negative for electrons. Its mean is a third of its trace. The Hall density is 1/|eR|, from that mean, and counts the carriers only for a single round pocket. ρλ is the resistivity times an equal path, and its mean is that of the mean conductivity. The Hall mobility is the size of the mean R over the mean resistivity, so in an anisotropic metal it mixes directions. It's left out where the anisotropy is extreme, or puts it above the mobility for every choice of axes. The ballistic conductance is per area of the named plane. x lies along a, y in the plane of a and b, and z at right angles to both.", "tests": "Our tests, as shares of a Hall tensor's largest component (or of 0.5e-10 m³/C, if that is more), for assumed scattering: in the main method, finer meshes and sheets moved about 4,000 metals' tensors at 0 K by a median 0.3%, about one in 100 by over 10%, and the worst by 56%. Our own sum over the triangles stands in for the orbits where the usual sheets failed, where ρλ differs over tenfold between directions, or where the tensors at 0 and 295 K lie very far apart. In PBEsol, VASP with BoltzTraP2 repeated 131 cells of up to 8 atoms within a median 2.5% for equal paths and 5% for equal times, though a tenth were over about 20% off, and the worst 73%. The finer settings moved the mean transverse magnetoresistance at 100 T nm by a median 0.3% of itself and up to 20%, where it's over 0.001%. HSE06's k-mesh is twice as coarse as the others', and neither it nor the phonons' meshes were tested.", "lab_check": "Our Hall coefficients missed their lab check, which was fixed beforehand for equal paths. In 15 nonmagnetic compounds at room temperature, two of them silicides and none an aluminide, the main method's differed from the measured ones by a median 59%, with one sign wrong, and 5 of 14 elements' signs were wrong too. For equal times the compounds' differed by 57%, with no sign wrong. With the phonons' own scattering they differed by 39%, with no sign wrong, in the 14 that gave a value. Most of the measurements are of films or were read off figures, and three doubtful ones were left out. Other studies of three of our worst misses, which we looked for only afterwards, differ from those used by up to tenfold and lie nearer to ours, so these figures may overstate our errors up to twofold.", "series": ["The Ir–Nb system: Hall coefficients", "Crystals in Pm-3n with 2 Ir and 6 X in the primitive cell: Hall coefficients", "Crystals in Pm-3n with 6 Nb and 2 X in the primitive cell: Hall coefficients"], "doubts": ["Some of these results are doubtful; see the notes after them."], "with_the_phonons'_scattering": {"method": "The linearised Boltzmann equation was solved at 295 K, at each functional's own 0 K lattice and without spin–orbit coupling, with harmonic phonons and their couplings from density-functional perturbation theory. It leaves out thermal expansion, anharmonicity, defects and all other scattering. The mean free path is ρλ over the resistivity, averaged over three axes.", "by_method": {"r²SCAN": {"Hall_coefficient_1e-10_m3_C": 1.2, "resistivity_uohm_cm": 29.3, "mean_free_path_nm": 4.75, "Hall_mobility_cm2_V_s": 4.1, "cell_lengths_A": [5.149, 5.149, 5.149]}}, "the_resistivity's_lab_check": "This method missed its lab check. At room temperature the main method differed from the measured phonon-limited resistivities of 10 compounds by a factor of 1.6 on average (7 too low). Studies of one compound can differ by 70%. It differed from 16 less certain values, most of which include defects' resistance, by a factor of 1.9 on average (15 too low)."}, "Hall_coefficient_at_295_K_for_assumed_scattering_1e-10_m3_C": {"r²SCAN": {"equal_mean_free_paths": -1.25, "equal_relaxation_times": -0.042}, "PBEsol": {"equal_mean_free_paths": -1.26, "equal_relaxation_times": -0.303}, "LAK": {"equal_mean_free_paths": -0.248, "equal_relaxation_times": 0.319}, "HSE06": {"equal_mean_free_paths": 0.821, "equal_relaxation_times": 0.475}, "r²SCAN with spin–orbit coupling": {"equal_mean_free_paths": -0.781, "equal_relaxation_times": 0.342}}, "its_mean_for_equal_paths": {"sign": "The methods disagree on its sign.", "range_across_methods_1e-10_m3_C": 2.08, "as_percent_of_their_mean_size": 240.0, "equal_times_give_the_opposite_sign_in": ["LAK", "r²SCAN with spin–orbit coupling"]}, "from_that_mean": {"HSE06": {"sign": "as of holes", "Hall_density_1e22_per_cm3": 7.61, "Hall_density_per_atom": 1.3, "Hall_mobility_for_each_nm_of_path_cm2_V_s": 0.496}}, "by_band_in_r²SCAN_for_equal_paths": {"about": "The bands near the Fermi level, upwards in energy, but for those with next to no part. Two that a screw axis sticks together on a face of the zone count as one.", "bands": [{"percent_of_the_conductivity": 2.0, "part_of_the_mean_Hall_coefficient_1e-10_m3_C": 1.16}, {"percent_of_the_conductivity": 63.2, "part_of_the_mean_Hall_coefficient_1e-10_m3_C": 0.258}, {"percent_of_the_conductivity": 31.9, "part_of_the_mean_Hall_coefficient_1e-10_m3_C": -1.83}, {"percent_of_the_conductivity": 2.9, "part_of_the_mean_Hall_coefficient_1e-10_m3_C": -0.835}]}, "magnetoresistance": {"about": "The rise of the resistivity in a field, in % and to no finer than 0.001, for equal paths. It depends only on the field times the path. A mean is over fields and currents along x, y and z. These values have no lab check.", "transverse_mean": {"r²SCAN": {"100 T nm": 1.8, "1000 T nm": 38.0}, "PBEsol": {"100 T nm": 2.2, "1000 T nm": 40.0}, "LAK": {"100 T nm": 1.5, "1000 T nm": 38.0}, "HSE06": {"100 T nm": 1.3, "1000 T nm": 36.0}, "r²SCAN with spin–orbit coupling": {"100 T nm": 1.6, "1000 T nm": 38.0}}, "longitudinal_mean": {"r²SCAN": {"100 T nm": 0.8, "1000 T nm": 6.2}, "PBEsol": {"100 T nm": 1.2, "1000 T nm": 11.0}, "LAK": {"100 T nm": 0.56, "1000 T nm": 4.7}, "HSE06": {"100 T nm": 0.37, "1000 T nm": 3.9}, "r²SCAN with spin–orbit coupling": {"100 T nm": 0.65, "1000 T nm": 5.7}}}, "Fermi_surface": {"r²SCAN": {"rho_lambda_1e-16_ohm_m2": 13.9, "mean_speed_1e5_m_s": 4.88, "ballistic_conductance_1e15_S_m2": {"(001)": 0.52, "(110)": 0.532, "(111)": 0.553}}, "PBEsol": {"rho_lambda_1e-16_ohm_m2": 12.7, "mean_speed_1e5_m_s": 4.19, "ballistic_conductance_1e15_S_m2": {"(001)": 0.573, "(110)": 0.587, "(111)": 0.609}}, "LAK": {"rho_lambda_1e-16_ohm_m2": 15.2, "mean_speed_1e5_m_s": 5.51, "ballistic_conductance_1e15_S_m2": {"(001)": 0.477, "(110)": 0.487, "(111)": 0.505}}, "HSE06": {"rho_lambda_1e-16_ohm_m2": 16.5, "mean_speed_1e5_m_s": 6.62, "ballistic_conductance_1e15_S_m2": {"(001)": 0.437, "(110)": 0.449, "(111)": 0.467}}, "r²SCAN with spin–orbit coupling": {"rho_lambda_1e-16_ohm_m2": 14.7, "mean_speed_1e5_m_s": 4.49, "ballistic_conductance_1e15_S_m2": {"(001)": 0.494, "(110)": 0.505, "(111)": 0.525}}}, "at_0_K": {"Hall_coefficient_1e-10_m3_C": {"r²SCAN": {"equal_mean_free_paths": -2.12, "equal_relaxation_times": -0.265}}, "largest_change_of_a_component_with_finer_meshes_and_sheets_in_r²SCAN": {"equal_mean_free_paths": {"1e-10_m3_C": 0.003, "percent_of_the_largest_component": 0.2}, "equal_relaxation_times": {"1e-10_m3_C": 0.003, "percent_of_the_largest_component": 1.1}}}, "copper_calculated_likewise": {"Hall_coefficient_at_295_K_1e-10_m3_C": {"with_the_phonons'_scattering": {"r²SCAN": -0.399, "PBEsol": -0.389, "RPBE": -0.477}, "equal_mean_free_paths": {"r²SCAN": -0.357, "PBEsol": -0.358, "LAK": -0.35, "HSE06": -0.375}, "equal_relaxation_times": {"r²SCAN": -0.452, "PBEsol": -0.453, "LAK": -0.444, "HSE06": -0.472}}, "transverse_magnetoresistance_at_100_T_nm_percent": {"r²SCAN": 0.027, "PBEsol": 0.027, "LAK": 0.027, "HSE06": 0.028}}, "structure_in_r²SCAN": {"conventional_cell": {"lengths_A": [5.1495, 5.1495, 5.1495], "angles_deg": [90.0, 90.0, 90.0]}, "primitive_vectors_A": [[5.1495, 0.0, 0.0], [0.0, 5.1495, 0.0], [0.0, 0.0, 5.1495]], "fractional_sites": [["Nb", 0.25, 0.0, 0.5], ["Nb", 0.75, 0.0, 0.5], ["Nb", 0.5, 0.25, 0.0], ["Nb", 0.5, 0.75, 0.0], ["Nb", 0.0, 0.5, 0.25], ["Nb", 0.0, 0.5, 0.75], ["Ir", 0.0, 0.0, 0.0], ["Ir", 0.5, 0.5, 0.5]]}, "notes_on_the_results": {"doubts": ["In HSE06 the program warned of a possible lower state, with a gap or unpaired spins, though true metals can get that warning too. None was searched for.", "The mean Hall coefficient's sign depends on the scattering: r²SCAN's for equal paths is the opposite of that for the phonons' own scattering in r²SCAN, and so may be wrong."]}, "run_times": ["r²SCAN relaxation of the crystal, with a search for lower electronic states, in our DFT code (8 atoms): 50 s on 32 vCPUs (Intel Xeon).", "r²SCAN Fermi sheets at 295 K, with their orbits in a magnetic field, in our DFT code, in which at least one calculation stopped for want of memory: 119 s on 16 vCPUs (AMD EPYC 9755).", "r²SCAN Fermi sheets at 295 K, with their orbits in a magnetic field, in our DFT code (8 atoms): 72 s on 16 vCPUs (AMD EPYC 9755).", "r²SCAN Fermi sheets at 0 K, with their orbits in a magnetic field, in our DFT code, 2 runs (8 atoms): 20 to 28 s each on 16 vCPUs (AMD EPYC, Intel Xeon).", "PBEsol Fermi sheets at 295 K, with their orbits in a magnetic field, in our DFT code, in which at least one calculation stopped for want of memory: 18 s on 16 vCPUs (AMD EPYC 9R45).", "PBEsol Fermi sheets at 295 K, with their orbits in a magnetic field, in our DFT code (8 atoms): 27 s on 16 vCPUs (AMD EPYC).", "LAK Fermi sheets at 295 K, with their orbits in a magnetic field, in our DFT code (8 atoms): 209 s on 16 vCPUs (Intel Xeon).", "HSE06 Fermi sheets at 295 K, with their orbits in a magnetic field, in our DFT code (8 atoms): 198 s on 16 vCPUs (Intel Xeon).", "r²SCAN with spin–orbit coupling Fermi sheets at 295 K, with their orbits in a magnetic field, in our DFT code, in which at least one calculation stopped for want of memory: 94 s on 16 vCPUs (Intel Xeon).", "r²SCAN with spin–orbit coupling Fermi sheets at 295 K, with their orbits in a magnetic field, in our DFT code (8 atoms): 77 s on 16 vCPUs (Intel Xeon).", "r²SCAN phonons and their Hall coefficient, in our DFT code (8 atoms): 772 s on 32 vCPUs (AMD EPYC).", "r²SCAN Fermi sheets at 295 K, for the sum over their triangles, in our DFT code (8 atoms): 160 s on 16 vCPUs (Intel Xeon).", "PBEsol Fermi sheets at 295 K, for the sum over their triangles, in our DFT code (8 atoms): 193 s on 16 vCPUs (Intel Xeon).", "r²SCAN with spin–orbit coupling Fermi sheets at 295 K, for the sum over their triangles, in our DFT code (8 atoms): 414 s on 16 vCPUs (Intel Xeon)."]}